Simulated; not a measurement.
{"formula": "MgZr3Cu4", "space_group": "I4/mmm", "property": "relaxed structure and formation energy", "method": {"name": "r²SCAN", "program": "dft", "known_error": "On alloys and other crystals with few anions or none in our tests, it missed measured formation enthalpies by 0.05 eV per atom and volumes by 1.5% on average. Its competing phases and elements may have used any of our builds. Put on one zero, their energies agreed within 0.13 meV per atom in nine of ten, but about one magnetic run in fifty ended in another state."}, "notes": ["A learned potential took the relaxation's first steps, and DFT finished it. No distortion of lower symmetry was looked for, except any that an order of spins or orbitals brings, so the crystal may be unstable against one.", "The hull is built from a list of measured and predicted phases of these elements, in the same method. Most of those were relaxed by a learned potential and then loosely by DFT, which in a few left the potential's cell as it was.", "In our tests the cohesive energies of 22 transition metals missed by 0.4 eV per atom on average, and a compound carries its elements' errors in proportion.", "The states at the Fermi level are averaged over about 0.1 eV.", "A label such as Zr1 counts that element's sites, in the structure's order.", "The formation energy is relative to hcp Mg, ω-Zr (lower in r²SCAN than its usual form) and fcc Cu.", "Our list of phases has no other structure of this formula, so none was compared.", "r²SCAN can give a metal moments that are too large, or that the real one lacks, and can choose the wrong order."], "structure": {"cell": {"a": 4.51, "c": 13.133}, "sites": [["Mg", "2a", 0, 0, 0], ["Zr", "2b", 0, 0, 0.5], ["Zr", "4e", 0, 0, 0.2401], ["Cu", "8g", 0, 0.5, 0.1178]], "relaxed_in": "r²SCAN", "before_relaxation": {"source": "a calculated one from the Alexandria database", "space_group": "I4/mmm", "cell": {"a": 4.509, "c": 13.391}, "sites": [["Mg", "2a", 0, 0, 0], ["Zr", "2b", 0, 0, 0.5], ["Zr", "4e", 0, 0, 0.2396], ["Cu", "8g", 0, 0.5, 0.1188]]}}, "values": {"formation_energy_eV_per_atom": -0.128, "energy_above_hull_meV_per_atom": 45, "cohesive_energy_eV_per_atom": 4.42, "band_gap_eV": 0.0, "states_at_fermi_level_per_eV_per_atom": 0.74, "unenhanced_sommerfeld_coefficient_mJ_per_K2_per_mol_of_atoms": 1.75, "density_g_per_cm3": 6.86, "volume_Å3_per_atom": 16.7, "magnetic_order": "ferromagnetic", "kind_of_order_is_decided_in_this_method": true, "net_moment_μB_per_formula_unit": 1.56, "dimensions_of_bonding": 3, "is_polar": false, "nearest_neighbours_Å": {"Mg–Cu": 2.73, "Zr–Cu": 2.73}, "neighbours": {"Mg": "8 Cu at 2.73 Å and 6 Zr (2 at 3.15 and 4 at 3.19 Å)", "Zr1": "8 Cu at 2.73 Å, 4 Mg at 3.19 Å and 2 Zr at 3.41 Å", "Zr2": "8 Cu (4 at 2.77 and 4 at 2.93 Å), 1 Mg at 3.15 Å and 5 Zr (4 at 3.20 and 1 at 3.41 Å)", "Cu": "2 Mg at 2.73 Å, 6 Zr (2 at 2.73, 2 at 2.77 and 2 at 2.93 Å) and 5 Cu (1 at 3.09 and 4 at 3.19 Å)"}, "lowest_mixture_of_other_formulas": [{"formula": "MgZrCu2", "space_group": "Fm-3m", "share_of_atoms": 0.5, "formation_energy_eV_per_atom": -0.182, "structure_is_by_analogy": true}, {"formula": "Zr7Cu10", "space_group": "Cmce", "share_of_atoms": 0.327, "formation_energy_eV_per_atom": -0.183, "structure_is_from": "the Materials Project"}, {"formula": "Zr2Cu", "space_group": "I4/mmm", "share_of_atoms": 0.173, "formation_energy_eV_per_atom": -0.128, "structure_is_from": "the Materials Project"}], "energy_above_that_mixture_meV_per_atom": 45}, "run_times": {"relaxation_and_ground_state": ["The learned potential PET-MAD, first guess at the structure, which DFT may not use (8 atoms): 13 s on 4 vCPUs (AMD EPYC).", "r²SCAN single point, 9 runs: from 7 s (8 atoms, 243 k-points, light settings) to 32 s (8 atoms, 800 k-points, spin-polarised) on 4 vCPUs (AMD EPYC), summing to 2.6 min.", "r²SCAN single point, 6 runs (spin-polarised): from 14 s (16 atoms, 128 k-points, light settings) to 43 s (32 atoms, 108 k-points, light settings) on 16 vCPUs (AMD EPYC), summing to 2.1 min.", "r²SCAN relaxation (8 atoms, 288 k-points, spin-polarised, 4 steps): 11 s on 16 vCPUs (AMD EPYC).", "r²SCAN single point, 2 runs (spin-polarised, light settings): 48 s (16 atoms, 128 k-points) and 62 s (8 atoms, 243 k-points) on 4 vCPUs (AMD EPYC).", "r²SCAN single point with band energies (8 atoms, 784 k-points, bands at 172 k-points, spin-polarised): 16 s on 16 vCPUs (AMD EPYC).", "Together these used 60 vCPU-minutes."]}}